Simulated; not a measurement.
{"formula": "ZnWO4", "space_group": "P2/c", "property": "relaxed structure and ground state", "method": {"name": "optB86b-vdW", "program": "VASP 6.6.1", "in_general": "The crystal is relaxed with density functional theory in VASP, a plane-wave PAW code, using optB86b-vdW, a nonlocal van der Waals functional, with spin. DFT starts from a learned potential's guess (PET-MAD or PET-OMat) where that lies near the starting structure, and from the starting structure too where the guess goes far. A few collinear magnetic orders are tried wherever a moment survives, and the relaxation keeps the starting symmetry unless such an order lowers it. All this is at 0 K, for perfectly ordered crystals, without zero-point energy, spin–orbit coupling or a Hubbard U. VASP gives the energies, forces and stresses, and our own optimiser moves the atoms and the cell, with the stress corrected for the finite cutoff."}, "structure": {"cell": {"a": 4.687, "b": 5.748, "c": 4.937, "beta": 90.59}, "sites": [["Zn", "2e", 0, 0.1792, 0.25], ["W", "2f", 0.5, 0.6816, 0.25], ["O", "4g", 0.2435, 0.1235, 0.5969], ["O", "4g", 0.2826, 0.3948, 0.0643]], "relaxed_in": "optB86b-vdW", "starting_structure": "a measured one from the Crystallography Open Database", "before_relaxation": {"space_group": "P2/c", "cell": {"a": 4.699, "b": 5.729, "c": 4.937, "beta": 90.61}, "sites": [["Zn", "2e", 0, 0.184, 0.25], ["W", "2f", 0.5, 0.6826, 0.25], ["O", "4g", 0.2435, 0.1223, 0.6004], ["O", "4g", 0.2831, 0.3949, 0.0637]]}}, "values": {"volume_Å3_per_atom": 11.08, "density_g_per_cm3": 7.82, "formation_energy_eV_per_atom": -2.09, "band_gap_eV": 2.85, "least_direct_gap_eV": 2.88, "magnetic_order": "none"}, "measured": ["Measured at 293 K: a = 4.699 Å, b = 5.729 Å, c = 4.937 Å and β = 90.61° (Acta Chemica Scandinavica, 1999; COD 1520641). The relaxed volume is 0.1% larger. In the measured cell, the relaxed fractional coordinates put every atom within 0.03 Å of its measured place."], "notes_on_the_results": {"notes": ["Relaxed ZnWO₄: space group P2/c, 12 atoms in the primitive cell, 11.08 Å³ per atom, 7.82 g/cm³", "Neighbours: Zn has 6 O (2 at 2.04, 2 at 2.07 and 2 at 2.22 Å) [ZnO₆ octahedron, angles 77 to 105°]. W has 6 O (2 at 1.80, 2 at 1.92 and 2 at 2.14 Å) [WO₆ octahedron, uneven bonds, angles 74 to 103°]. O1 has 1 W at 1.80 Å and 2 Zn at 2.07 and 2.22 Å. O2 has 2 W at 1.92 and 2.14 Å and 1 Zn at 2.04 Å. The shortest Zn–Zn distance is 3.22 Å, W–W 3.23 Å and Zn–W 3.48 Å.", "Formation energy: −2.090 eV per atom, from hcp Zn (space group P6_3/mmc), bcc W (space group Im-3m) and O₂ molecules.", "Magnetism: no moments survive from a start with parallel spins.", "Band gap (optB86b-vdW): 2.85 eV, indirect, from a point near k = (0, 0.18, 0.28) to the zone-boundary point k = (0, 0.5, 0). The least direct gap is 2.88 eV, at the zone-boundary point k = (0, 0.5, 0). Here k is in the reciprocal axes of the conventional cell."]}, "run_times": {"this_calculation": ["VASP, optB86b-vdW single point, 2 runs (12 atoms): 80 s (36 k-points, spin-polarised, light settings) and 1.7 min (144 k-points) on 16 vCPUs (AMD EPYC).", "The learned potential PET-OMat, finite-difference Hessian to precondition DFT's relaxation (12 atoms): 14 s on 4 vCPUs (AMD EPYC).", "VASP, optB86b-vdW relaxation (12 atoms, 36 k-points, 4 steps): 3.1 min on 16 vCPUs (Intel Xeon).", "VASP, optB86b-vdW single point with band energies (12 atoms, 72 k-points, bands at 205 k-points): 2.2 min on 16 vCPUs (AMD EPYC).", "Together these used 2.2 vCPU-hours."]}}